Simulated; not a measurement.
{"formula": "SrFe2Sn2", "space_group": "Pmmn", "property": "magnetic ground state among collinear orders", "method": {"name": "r²SCAN", "program": "dft", "known_error": "On metals of V to Ni other than oxides and halides in our tests, it told rightly whether a magnet has a net moment or is an antiferromagnet in 82 of 96, made strong magnets' net moments 14% too large on average, and gave moments to 13 of 22 that have no magnetic order. Its competing phases and elements may have used any of our builds. Put on one zero, their energies agreed within 0.13 meV per atom in nine of ten, but about one magnetic run in fifty ended in another state."}, "notes": ["The moments are spins alone, and a site's is that within a sphere whose radius is about 0.4 of its atom's shortest bond.", "The values with spin–orbit coupling rest on a further run, with no atom moved and the spins started along c. All the others leave it out.", "r²SCAN puts the magnetic metals Cr, Fe and Co too low in energy beside many of their compounds, so one that has been made can seem unstable, most of all where that element is among its competing phases.", "Plain r²SCAN's moments in the antiferromagnetic metals that we tested were about right where the measured ones are large, but 1 to 2 μB too high where those are about 2 μB or less. Plain r²SCAN also gives moments, small or large, to many metals that have no magnetic order."], "caution": "Some of these results are doubtful; see the notes after them.", "structure": {"origin_choice": 2, "cell": {"a": 4.309, "b": 11.799, "c": 4.533}, "sites": [["Sr", "2a", 0.25, 0.25, 0.2048], ["Fe", "4e", 0.25, 0.0018, 0.823], ["Sn", "4e", 0.25, 0.6206, 0.3161]], "relaxed_in": "r²SCAN", "starting_structure": "a guess, made by putting other elements into a known structure and scaling its cell"}, "values": {"magnetic_order": "antiferromagnetic", "kind_of_order_is_decided_in_this_method": true, "net_moment_μB_per_formula_unit": 0.0, "site_moments_μB": {"Fe": [2.99, -2.99], "Sn": [0.03, -0.03]}, "with_spin_orbit": {"sizes_of_spin_moments_μB": {"Fe": 2.98}}, "without_it_on_the_same_k_points": {"sizes_of_spin_moments_μB": {"Fe": 2.98}}, "list_of_orders_from_another_structure_or_filling": [{"order": "the ground state's order (spins opposed in half of the Fe–Fe pairs at 3.09 Å, half at 4.37 Å and none at 5.99 Å)", "energy_meV_per_magnetic_atom": -7.6}, {"order": "spins opposed in half of the Fe–Fe pairs at 3.09 Å, all at 4.37 Å and half at 5.99 Å", "energy_meV_per_magnetic_atom": -6.1}, {"order": "spins opposed in half of the Fe–Fe pairs at 3.09 Å, all at 4.37 Å and all at 5.99 Å", "energy_meV_per_magnetic_atom": -3.7}, {"order": "spins opposed in half of the Fe–Fe pairs at 3.09 Å, all at 4.37 Å and none at 5.99 Å", "energy_meV_per_magnetic_atom": -3.0}, {"order": "parallel spins", "energy_meV_per_magnetic_atom": 0}, {"order": "spins opposed in all of the Fe–Fe pairs at 3.09 Å, none at 4.37 Å and none at 5.99 Å", "energy_meV_per_magnetic_atom": 35}]}, "ground_state": {"method": "r²SCAN", "program": "dft", "energy_above_hull_meV_per_atom": 254}, "notes_on_the_results": {"notes": ["By their coarse meshes of k-points, the list's energies can be several meV off.", "The runs in the list of orders had another structure, spin state or filling of the orbitals than the ground state, so their energies don't measure the coupling of its spins.", "The crystal's relaxation began in space group I4/mmm with 5 atoms in the primitive cell, and didn't keep that symmetry.", "Spins are parallel out to 2.69 Å, and opposed in all of the Fe–Fe pairs at 3.64 Å and in none at 4.31 Å. The spins form (001) layers 1.6 to 2.9 Å apart, two up and two down. In the usual tetragonal axes of the undistorted crystal, they are (100) layers.", "This is the lowest state found from 12 collinear starts. The list's distances and energies, per Fe, are from rougher runs with fewer k-points, on the structure to which parallel spins first relaxed. With the two compared states relaxed and with the full k-points, this state lies 16.6 meV per Fe below parallel spins. The list leaves out further states, from +0.4 up.", "Parallel spins gain 82 meV per Fe by a distortion that changes the crystal's symmetry, to which an opposed order led, and the comparison allows for that."]}}